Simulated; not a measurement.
{"material": "KTa₀.₇₅Sb₀.₂₅O₃/NaNbO₃ on KTa₀.₇₅Sb₀.₂₅O₃(001)", "family": "junctions of perovskite oxides", "design": {"substrate": "KTa0.75Sb0.25O3", "face": "001", "first": "KTa0.75Sb0.25O3", "second": "NaNbO3"}, "junction": "KTa₀.₇₅Sb₀.₂₅O₃/NaNbO₃ on KTa₀.₇₅Sb₀.₂₅O₃(001)", "structure": "perovskite", "substrate": "KTa₀.₇₅Sb₀.₂₅O₃", "face": "(001)", "method": {"program": "dft", "version": "0.2.0 for most permittivities and relaxations of superlattices", "settings": "PAW at 520 eV. Each layer is relaxed in r²SCAN as a strained bulk crystal. Its band edges are those of a dielectric-dependent hybrid, which is PBE0 with its share of exact exchange set once to the inverse of the layer's electronic permittivity in r²SCAN. r²SCAN adds the shifts from a finer k-mesh and from spin–orbit coupling. The potentials at the atoms of an r²SCAN superlattice line up the two layers, whose middles are held while the interfaces relax, and the barriers are the mean of its two interfaces'."}, "check_against_measurements": {"summary": "The barrier for holes was compared with five measured junctions (Schafranek et al., 2011; Treske et al., 2015; Baniecki et al., 2017; Kim et al., 2019; Hoffmann et al., 2026), which are too few for a verdict. Two of the five are photoemission values that their authors think 0.3 and 0.4 eV too small, and two more junctions were left out since laboratories disagree. Its mean error was 0.58 eV in a value, more than the measured values' mean size of 0.34 eV, and 0.43 eV in a change between two junctions, which beats predicting no change (0.73 eV) only through one of the five. Two barriers calculated as 1.1 eV were measured as 0.16 and 0.30 eV, and one calculated as −0.54 eV as 0.15 eV. HSE06, which hadn't been chosen beforehand, did better on the same five, with 0.37 eV in a value and 0.16 eV in a change. The barrier for electrons did worse than predicting no change, with a mean error of 1.2 eV on six junctions, whose values were derived from valence offsets and gaps, or from tunnelling fits that their authors call underestimates (Kim et al., 2017 and 2019; Cho et al., 2021). Alloys and the gaps are unchecked.", "properties": {"barrier for holes": {"bar": "missed, with too few cases, an error in a change of 0.43 eV, against a bar of 0.35 and 0.73 for predicting no change, and an error in a value of 0.58 eV, against a bar of 0.17", "least_change_taken_as_resolved": "0.75 eV"}}, "failed": {"barrier for electrons": "an error in a change of 0.83 eV, against a bar of 0.13 and 0.27 for predicting no change"}}, "warnings": "An alloy is one small ordered cell, the interfaces are undoped, and the atoms don't vibrate. Whether a layer could be grown, or would relax its strain, separate or take another structure, is untested. Each bulk layer keeps a centre of inversion, so a ferroelectric is calculated unpolarised. The superlattice's free planes can polarise. In five junctions with a titanate, barring their moves in the plane changed the r²SCAN line-up by up to 0.05 eV. Relaxed in the DFT code's r²SCAN, eleven alloys' lattice constants lay from 0.1% below to 0.8% above the interpolated ones, so an alloy's strains can be out by that much. Two B cations in equal amounts are in rock-salt order, whose gap may be far from a random alloy's. The layers share an AO plane at one interface and a BO₂ plane at the other, and the barriers are the mean of the two. Those planes leave no charge even where the cations' valences differ, so any electron gas is left out.", "definitions": "The barrier for electrons is the second layer's conduction edge less the first's, and that for holes is the first's valence edge less the second's. Of the four methods, the last is the result, and the only one that the check against measurements speaks of. The substrate only sets the lattice in the plane. Strain is positive under tension, against a lattice that in an alloy is interpolated linearly between calculated ones.", "barriers_from_the_first_layer_into_the_second_eV": {"r²SCAN": {"electrons": -0.443, "holes": -0.111}, "HSE06": {"electrons": -0.474, "holes": -0.154}, "dielectric-dependent hybrid": {"electrons": -0.578, "holes": -0.401}, "that hybrid with spin–orbit coupling": {"electrons": -0.559, "holes": -0.404}}, "calculated_alignment": "straddling (type I)", "layers": [{"material": "KTa₀.₇₅Sb₀.₂₅O₃", "is_an_ordered_model_of_an_alloy": true, "strains_along_the_cell_vectors_in_the_plane_percent": [0.0, 0.0], "principal_strains_in_the_plane_percent": [0.0, 0.0], "strain_along_the_growth_percent": -0.05, "mean_bonds_A": {"Ta–O": 1.991, "Sb–O": 1.992}, "mean_B_O_B_angles_degrees": {"in the plane": 180.0, "across the plane": 180.0}, "electronic_permittivity_r2scan": 4.53, "share_of_exact_exchange": 0.221, "orbitals_of_the_edges_r2scan": {"valence": {"O 2p": 1.0}, "conduction": {"Ta 5d": 1.0}}, "gap_eV": {"r²SCAN": 2.707, "HSE06": 3.668, "dielectric-dependent hybrid": 4.161, "that hybrid with spin–orbit coupling": 4.124}, "structure_before_relaxing_A": {"symbols": ["O", "O", "O", "O", "O", "O", "O", "O", "O", "O", "O", "O", "Ta", "Ta", "Ta", "Sb", "K", "K", "K", "K"], "cell": [[5.634, 0.0, 0.0], [0.0, 5.634, 0.0], [0.0, 0.0, 7.967]], "positions": [[1.26765, 1.54935, -0.199192], [4.08465, 1.26765, 0.199192], [1.54935, 4.36635, -0.199192], [4.36635, 4.08465, 0.199192], [0.281676, 0.0, 1.99175], [2.535324, 2.817, 1.99175], [1.26765, 1.54935, 4.182692], [4.08465, 1.26765, 3.784308], [1.54935, 4.36635, 4.182692], [4.36635, 4.08465, 3.784308], [-0.281676, 0.0, 5.97525], [3.098676, 2.817, 5.97525], [0.0, 0.0, 0.0], [2.817, 2.817, 0.0], [0.0, 0.0, 3.9835], [2.817, 2.817, 3.9835], [2.817, 0.0, 1.99175], [0.0, 2.817, 1.99175], [2.817, 0.0, 5.97525], [0.0, 2.817, 5.97525]]}, "structure_after_relaxing_A": {"symbols": ["O", "O", "O", "O", "O", "O", "O", "O", "O", "O", "O", "O", "Ta", "Ta", "Ta", "Sb", "K", "K", "K", "K"], "cell": [[5.634, 0.0, 0.0], [0.0, 5.634, 0.0], [0.000251, 0.000479, 7.963055]], "positions": [[1.408813, 1.409122, 7.963027], [4.2254, 1.408606, 3.8e-05], [1.408851, 4.225873, 7.963017], [4.225438, 4.225358, 2.8e-05], [8.2e-05, 6.5e-05, 1.990797], [2.81701, 2.817059, 1.989748], [1.408006, 1.408068, 3.981541], [4.226302, 1.408123, 3.98153], [1.407949, 4.226356, 3.981525], [4.226245, 4.226411, 3.981514], [5.634169, 0.000414, 5.972259], [2.817241, 2.81742, 5.973307], [0.0, 0.0, 0.0], [2.817, 2.817, 0.0], [0.000125, 0.00024, 3.981528], [2.817125, 2.81724, 3.981528], [2.817045, 8.1e-05, 1.988416], [3.1e-05, 2.817086, 1.988446], [2.817206, 0.000398, 5.974639], [0.00022, 2.817394, 5.974609]]}}, {"material": "NaNbO₃", "is_an_ordered_model_of_an_alloy": false, "strains_along_the_cell_vectors_in_the_plane_percent": [2.59, 2.59], "principal_strains_in_the_plane_percent": [2.59, 2.59], "strain_along_the_growth_percent": -0.6, "mean_bonds_A": {"Nb–O": 1.998}, "mean_B_O_B_angles_degrees": {"in the plane": 164.1, "across the plane": 156.5}, "electronic_permittivity_r2scan": 5.61, "share_of_exact_exchange": 0.178, "orbitals_of_the_edges_r2scan": {"valence": {"O 2p": 0.999}, "conduction": {"O 2p": 0.034, "Nb 4d": 0.963}}, "gap_eV": {"r²SCAN": 2.154, "HSE06": 3.04, "dielectric-dependent hybrid": 3.181, "that hybrid with spin–orbit coupling": 3.16}, "structure_before_relaxing_A": {"symbols": ["O", "O", "O", "O", "O", "O", "O", "O", "O", "O", "O", "O", "Nb", "Nb", "Nb", "Nb", "Na", "Na", "Na", "Na"], "cell": [[5.634, 0.0, 0.0], [0.0, 5.634, 0.0], [0.0, 0.0, 7.648945]], "positions": [[1.26765, 1.54935, -0.19122], [4.08465, 1.26765, 0.19122], [1.54935, 4.36635, -0.19122], [4.36635, 4.08465, 0.19122], [0.281705, 0.0, 1.912236], [2.535295, 2.817, 1.912236], [1.26765, 1.54935, 4.015693], [4.08465, 1.26765, 3.633252], [1.54935, 4.36635, 4.015693], [4.36635, 4.08465, 3.633252], [-0.281705, 0.0, 5.736708], [3.098705, 2.817, 5.736708], [0.0, 0.0, 0.0], [2.817, 2.817, 0.0], [0.0, 0.0, 3.824472], [2.817, 2.817, 3.824472], [2.817, 0.0, 1.912236], [0.0, 2.817, 1.912236], [2.817, 0.0, 5.736708], [0.0, 2.817, 5.736708]]}, "structure_after_relaxing_A": {"symbols": ["O", "O", "O", "O", "O", "O", "O", "O", "O", "O", "O", "O", "Nb", "Nb", "Nb", "Nb", "Na", "Na", "Na", "Na"], "cell": [[5.634, 0.0, 0.0], [0.0, 5.634, 0.0], [0.0, 0.0, 7.720043]], "positions": [[1.409034, 1.408038, 7.441801], [4.226034, 1.408962, 0.278242], [1.407966, 4.225038, 7.441801], [4.224966, 4.225962, 0.278242], [0.401852, -0.000522, 1.930011], [2.415148, 2.816478, 1.930011], [1.409034, 1.408038, 4.138264], [4.226034, 1.408962, 3.581779], [1.407966, 4.225038, 4.138264], [4.224966, 4.225962, 3.581779], [5.232148, 0.000522, 5.790032], [3.218852, 2.817522, 5.790032], [0.0, -0.0, 0.0], [2.817, 2.817, 0.0], [-0.0, -0.0, 3.860021], [2.817, 2.817, 3.860021], [2.863169, -0.000802, 1.930011], [-0.046169, 2.816198, 1.930011], [2.770831, 0.000802, 5.790032], [0.046169, 2.817802, 5.790032]]}}], "superlattice": {"thicknesses_A": {"KTa₀.₇₅Sb₀.₂₅O₃": 21.9, "NaNbO₃": 25.1}, "atoms_held": [1, 3, 6, 8, 11, 14, 17, 20, 23, 26, 29, 31, 34, 36, 39, 42, 45, 48, 51, 53, 56, 59, 63, 66, 70, 73, 76, 79, 82, 85, 89, 92, 95, 98, 102, 105, 108, 111, 115, 118], "structure_before_relaxing_A": {"symbols": ["O", "O", "O", "O", "O", "O", "O", "O", "O", "O", "O", "O", "O", "O", "O", "O", "O", "O", "O", "O", "O", "O", "O", "O", "O", "O", "O", "O", "O", "O", "O", "O", "O", "Ta", "Ta", "Ta", "Ta", "Ta", "Ta", "Ta", "Ta", "Sb", "Sb", "Sb", "K", "K", "K", "K", "K", "K", "K", "K", "K", "K", "K", "O", "O", "O", "O", "O", "O", "O", "O", "O", "O", "O", "O", "O", "O", "O", "O", "O", "O", "O", "O", "O", "O", "O", "O", "O", "O", "O", "O", "O", "O", "O", "O", "O", "O", "O", "O", "O", "O", "O", "Nb", "Nb", "Nb", "Nb", "Nb", "Nb", "Nb", "Nb", "Nb", "Nb", "Nb", "Nb", "Nb", "Na", "Na", "Na", "Na", "Na", "Na", "Na", "Na", "Na", "Na", "Na", "Na", "Na"], "cell": [[5.634, 0.0, 0.0], [0.0, 5.634, 0.0], [0.00069, 0.001317, 46.988541]], "positions": [[1.409252, 1.40996, 46.988513], [1.408813, 1.409122, 7.963027], [1.409064, 1.409601, 15.926082], [4.225651, 1.409085, 7.963093], [4.225902, 1.409564, 15.926148], [1.40929, 4.226711, 46.988503], [1.408851, 4.225873, 7.963017], [1.409102, 4.226352, 15.926072], [4.225689, 4.225837, 7.963083], [4.22594, 4.226316, 15.926138], [8.2e-05, 6.5e-05, 1.990797], [0.000333, 0.000544, 9.953852], [0.000584, 0.001023, 17.916907], [2.81701, 2.817059, 1.989748], [2.817261, 2.817538, 9.952803], [2.817512, 2.818017, 17.915858], [1.408006, 1.408068, 3.981541], [1.408257, 1.408547, 11.944596], [1.408508, 1.409026, 19.907651], [4.226302, 1.408123, 3.98153], [4.226553, 1.408602, 11.944585], [4.226804, 1.409081, 19.90764], [1.407949, 4.226356, 3.981525], [1.4082, 4.226835, 11.94458], [1.408451, 4.227314, 19.907635], [4.226245, 4.226411, 3.981514], [4.226496, 4.22689, 11.944569], [4.226747, 4.227369, 19.907624], [0.000169, 0.000414, 5.972259], [0.00042, 0.000893, 13.935314], [2.817241, 2.81742, 5.973307], [2.817492, 2.817899, 13.936362], [2.817743, 2.818378, 21.899417], [0.0, -0.0, -0.0], [0.000251, 0.000479, 7.963055], [0.000502, 0.000958, 15.92611], [2.817251, 2.817479, 7.963055], [2.817502, 2.817958, 15.92611], [0.000125, 0.00024, 3.981528], [0.000376, 0.000719, 11.944583], [0.000627, 0.001198, 19.907638], [2.817125, 2.81724, 3.981528], [2.817376, 2.817719, 11.944583], [2.817627, 2.818198, 19.907638], [2.817045, 8.1e-05, 1.988416], [2.817296, 0.00056, 9.951471], [2.817547, 0.001039, 17.914526], [3.1e-05, 2.817086, 1.988446], [0.000282, 2.817565, 9.951501], [0.000533, 2.818044, 17.914556], [2.817206, 0.000398, 5.974639], [2.817457, 0.000877, 13.937694], [0.00022, 2.817394, 5.974609], [0.000471, 2.817873, 13.937664], [0.000722, 2.818352, 21.900719], [1.409724, 1.409355, 23.55017], [1.409724, 1.409355, 31.270213], [1.409724, 1.409355, 38.990256], [4.226724, 1.410279, 24.106654], [4.226724, 1.410279, 31.826697], [4.226724, 1.410279, 39.54674], [4.226034, 1.408962, 0.278242], [1.408656, 4.226355, 23.55017], [1.408656, 4.226355, 31.270213], [1.408656, 4.226355, 38.990256], [4.225656, 4.227279, 24.106654], [4.225656, 4.227279, 31.826697], [4.225656, 4.227279, 39.54674], [4.224966, 4.225962, 0.278242], [0.402542, 0.000795, 25.758423], [0.402542, 5.634795, 33.478466], [0.402542, 5.634795, 41.198509], [2.415838, 2.817795, 25.758423], [2.415838, 2.817795, 33.478466], [2.415838, 2.817795, 41.198509], [1.409724, 1.409355, 27.966676], [1.409724, 1.409355, 35.686719], [1.409724, 1.409355, 43.406762], [4.226724, 1.410279, 27.410191], [4.226724, 1.410279, 35.130234], [4.226724, 1.410279, 42.850277], [1.408656, 4.226355, 27.966676], [1.408656, 4.226355, 35.686719], [1.408656, 4.226355, 43.406762], [4.225656, 4.227279, 27.410191], [4.225656, 4.227279, 35.130234], [4.225656, 4.227279, 42.850277], [5.232838, 0.001839, 21.898401], [5.232838, 0.001839, 29.618444], [5.232838, 0.001839, 37.338487], [5.232838, 0.001839, 45.05853], [3.219542, 2.818839, 29.618444], [3.219542, 2.818839, 37.338487], [3.219542, 2.818839, 45.05853], [0.00069, 0.001317, 23.828412], [0.00069, 0.001317, 31.548455], [0.00069, 0.001317, 39.268498], [2.81769, 2.818317, 23.828412], [2.81769, 2.818317, 31.548455], [2.81769, 2.818317, 39.268498], [2.817, 2.817, 0.0], [0.00069, 0.001317, 27.688433], [0.00069, 0.001317, 35.408476], [0.00069, 0.001317, 43.128519], [2.81769, 2.818317, 27.688433], [2.81769, 2.818317, 35.408476], [2.81769, 2.818317, 43.128519], [2.863859, 5.634515, 25.758423], [2.863859, 5.634515, 33.478466], [2.863859, 5.634515, 41.198509], [5.588521, 2.817515, 25.758423], [5.588521, 2.817515, 33.478466], [5.588521, 2.817515, 41.198509], [2.771521, 0.002119, 21.898401], [2.771521, 0.002119, 29.618444], [2.771521, 0.002119, 37.338487], [2.771521, 0.002119, 45.05853], [0.046859, 2.819119, 29.618444], [0.046859, 2.819119, 37.338487], [0.046859, 2.819119, 45.05853]]}, "structure_after_relaxing_A": {"symbols": ["O", "O", "O", "O", "O", "O", "O", "O", "O", "O", "O", "O", "O", "O", "O", "O", "O", "O", "O", "O", "O", "O", "O", "O", "O", "O", "O", "O", "O", "O", "O", "O", "O", "Ta", "Ta", "Ta", "Ta", "Ta", "Ta", "Ta", "Ta", "Sb", "Sb", "Sb", "K", "K", "K", "K", "K", "K", "K", "K", "K", "K", "K", "O", "O", "O", "O", "O", "O", "O", "O", "O", "O", "O", "O", "O", "O", "O", "O", "O", "O", "O", "O", "O", "O", "O", "O", "O", "O", "O", "O", "O", "O", "O", "O", "O", "O", "O", "O", "O", "O", "O", "Nb", "Nb", "Nb", "Nb", "Nb", "Nb", "Nb", "Nb", "Nb", "Nb", "Nb", "Nb", "Nb", "Na", "Na", "Na", "Na", "Na", "Na", "Na", "Na", "Na", "Na", "Na", "Na", "Na"], "cell": [[5.634, 0.0, 0.0], [0.0, 5.634, 0.0], [0.00069, 0.001317, 46.988541]], "positions": [[1.409032, 1.438922, 46.855776], [1.408813, 1.409122, 7.963027], [1.409183, 1.412717, 15.917976], [4.225651, 1.409085, 7.963093], [4.22612, 1.413229, 15.93518], [1.406742, 4.259644, 46.855615], [1.408851, 4.225873, 7.963017], [1.409232, 4.229162, 15.912272], [4.225689, 4.225837, 7.963083], [4.225893, 4.228906, 15.930259], [0.063372, 0.015166, 1.989744], [0.000333, 0.000544, 9.953852], [0.030385, -0.002915, 17.910518], [2.749511, 2.821804, 2.002074], [2.817261, 2.817538, 9.952803], [2.783577, 2.832585, 17.912584], [1.405038, 1.408228, 4.009245], [1.408257, 1.408547, 11.944596], [1.426985, 1.403824, 19.948524], [4.223794, 1.406343, 3.965674], [4.226553, 1.408602, 11.944585], [4.234107, 1.416801, 19.837352], [1.403883, 4.228006, 4.006764], [1.4082, 4.226835, 11.94458], [1.431139, 4.252375, 19.975513], [4.226674, 4.227942, 3.964285], [4.226496, 4.22689, 11.944569], [4.229329, 4.240402, 19.872855], [-0.009803, 0.0014, 5.974737], [0.00042, 0.000893, 13.935314], [2.827573, 2.819038, 5.97497], [2.817492, 2.817899, 13.936362], [2.938608, 2.771527, 21.867483], [-0.025276, -0.09196, 0.003571], [0.000251, 0.000479, 7.963055], [0.003178, 0.00336, 15.923157], [2.817251, 2.817479, 7.963055], [2.815798, 2.821579, 15.923035], [0.004996, 0.000512, 3.985617], [0.000376, 0.000719, 11.944583], [0.001242, 0.016034, 19.899754], [2.813529, 2.817095, 3.984887], [2.817376, 2.817719, 11.944583], [2.83192, 2.82607, 19.899831], [2.810791, -0.021997, 1.992848], [2.817296, 0.00056, 9.951471], [2.819187, 0.006052, 17.913005], [-0.00103, 2.799833, 1.994295], [0.000282, 2.817565, 9.951501], [0.004794, 2.826078, 17.909646], [2.819036, 0.000881, 5.975818], [2.817457, 0.000877, 13.937694], [-0.001869, 2.817725, 5.976019], [0.000471, 2.817873, 13.937664], [0.047234, 2.852148, 21.853787], [1.282672, 1.557093, 23.757494], [1.409724, 1.409355, 31.270213], [1.505126, 1.281441, 38.992211], [4.100063, 1.309298, 24.032341], [4.226724, 1.410279, 31.826697], [4.335566, 1.536281, 39.546373], [4.235511, 1.438105, 0.085489], [1.578503, 4.415624, 23.622501], [1.408656, 4.226355, 31.270213], [1.275829, 4.110144, 38.985443], [4.35721, 4.11308, 24.001537], [4.225656, 4.227279, 31.826697], [4.078382, 4.346434, 39.547472], [4.220214, 4.25548, 0.087003], [0.3468, -0.000213, 25.780597], [0.402542, 5.634795, 33.478466], [0.369728, 5.548704, 41.193315], [2.511758, 2.933691, 25.759376], [2.415838, 2.817795, 33.478466], [2.422599, 2.753468, 41.185739], [1.257047, 1.5859, 27.925896], [1.409724, 1.409355, 35.686719], [1.622463, 1.184246, 43.342343], [4.058342, 1.222439, 27.411452], [4.226724, 1.410279, 35.130234], [4.413842, 1.582943, 42.872737], [1.581078, 4.379939, 27.978916], [1.408656, 4.226355, 35.686719], [1.188019, 3.980696, 43.358626], [4.409353, 4.048514, 27.463649], [4.225656, 4.227279, 35.130234], [4.02497, 4.419625, 42.893309], [5.456091, 0.039362, 21.869457], [5.258003, -0.004461, 29.625772], [5.232838, 0.001839, 37.338487], [5.393207, 0.065949, 45.03708], [3.219036, 2.758692, 29.618262], [3.219542, 2.818839, 37.338487], [3.097159, 2.878307, 45.057184], [0.18846, 0.017402, 23.815762], [0.00069, 0.001317, 31.548455], [0.161819, -0.008041, 39.23234], [2.967374, 2.808703, 23.856384], [2.81769, 2.818317, 31.548455], [2.987792, 2.840676, 39.297157], [2.822065, 2.717574, -0.001248], [-0.19828, -0.025406, 27.659242], [0.00069, 0.001317, 35.408476], [-0.199028, 0.014683, 43.082729], [2.638631, 2.849202, 27.733972], [2.81769, 2.818317, 35.408476], [2.598473, 2.769041, 43.143296], [2.805901, 5.543985, 25.726514], [2.863859, 5.634515, 33.478466], [2.798613, 5.737352, 41.197553], [5.631551, 2.726674, 25.757231], [5.588521, 2.817515, 33.478466], [5.610947, 2.94312, 41.195941], [2.944909, 0.01734, 21.84031], [2.719457, 0.095168, 29.640291], [2.771521, 0.002119, 37.338487], [2.713161, -0.183991, 45.065837], [-0.033538, 2.849248, 29.649824], [0.046859, 2.819119, 37.338487], [-0.116022, 2.697138, 45.076939]]}}, "run_times": ["r²SCAN relaxation of a strained layer in the DFT code, 4 runs (20 atoms): 26 to 143 s each on 16 vCPUs (AMD EPYC, Intel Xeon).", "r²SCAN bands and permittivity of a strained layer in the DFT code (20 atoms): 357 s on 16 vCPUs (AMD EPYC).", "r²SCAN, HSE06, dielectric-dependent hybrid and spin–orbit levels of a strained layer in the DFT code, 2 runs (20 atoms): 91 to 132 s each on 16 vCPUs (AMD EPYC).", "r²SCAN bands and permittivity of a strained layer in the DFT code (20 atoms): 113 s on 16 vCPUs (Intel Xeon).", "r²SCAN relaxation of the superlattice (120 atoms): 331 s on 16 vCPUs (Intel Xeon)."]}